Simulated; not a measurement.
{"material": "P4/nmm LaOBr(001) on Fm-3m Pt(100)", "what": "A dielectric film's permittivity, and the inverse capacitance of its ideal interface, calculated in r²SCAN+rVV10", "check_against_measurements": "The interface capacitance from this method failed its check against measurements, so it is only an ideal, abrupt interface's and shouldn't be taken for a real device's. On six measured capacitors it did worse than guessing, being about 60 m²/F too low for two of amorphous Al₂O₃, for which sapphire stood in, and from 7 too low to 9 too high for the others. The permittivities were far better than guessing, but also missed the bars that were set beforehand: the static one through a few crystals with soft modes, and the electronic one narrowly.", "cell": {"method": "Both lattices are from r²SCAN+rVV10 in VASP, and the electrode is strained to fit the film. This is the pair's smallest fit, whose faces needn't be those that would grow. The learned potential PET-MAD, with D3's dispersion, relaxed 32 placings and chose the endings and how the two lie. r²SCAN+rVV10 in our DFT code then relaxed the stack to 0.01 eV/Å, within any symmetry that it nearly had, and with the electrode's last 3 Å held where that potential left it. The DFT runs have no spin. It wasn't searched for unstable modes, and nothing tests whether the two would react.", "film": {"bulk_lattice_lengths_A": [4.143, 4.143, 7.401], "atoms": 120, "thickness_between_outer_atoms_A": 35.1, "plane_at_the_interface_before_relaxing": "4 Br"}, "electrode": {"bulk_lattice_lengths_A": [3.935, 3.935, 3.935], "atoms": 45, "thickness_between_outer_atoms_A": 7.9, "plane_at_the_interface_before_relaxing": "9 Pt", "strain_in_the_plane": "−0.7% and −0.7%"}, "shortest_distance_across": "2.57 Å, from the electrode's Pt to the film's Br"}, "definitions": "The permittivity is along the film's normal. For a film of thickness t, 1/C per area is t/(ε ε₀) plus this one interface's inverse capacitance, and a capacitor's other interface adds its own. t counts from where the film would begin if all its atoms had the density of its middle, and each Å by which that plane is moved into the film adds 11.29/ε m²/F. A negative value only means that the film acts thinner than t. The added oxide thickness is the same quantity in Å of SiO₂. The electrode's imperfect screening is included. A small part of that, the Fermi level's rise within its bands, was worked out from its levels outside the program. Here t counts from 1.31 Å above the electrode's highest atom. Our DFT code's own output counts t from the input's dielectric_boundary, midway between the two sides, and lacks that small part, so it prints another value.", "with_relaxed_ions": {"method": "r²SCAN+rVV10, on 3×3 k-points with 0.15 eV of Gaussian smearing. A charged sheet over the film draws in 3×10¹² electrons per cm², and the values come from a straight line through the potential's change in the film. The ions relax in its field, at 0 K, with the film free along its normal and in shear but clamped in its plane. Constant forces cancel those that the first relaxation left.", "program": "Our DFT code (PAW, 500 eV)", "known_error": "The permittivity was a median of 4% from measurements at room temperature, on 39 crystals, but four of the five measured above 30 came out 18 to 110% too high. The inverse capacitance failed its check, and in trials on about 40 stacks a thicker film, a tighter relaxation or an electrode's finer k-mesh moved it by up to 0.8 m²/F, but for one that then fell into another structure. Along one direction, this crystal's permittivity was 37% too high in a stack and 23% in the bulk.", "errors_from_the_lines_bend_and_any_leak_alone": {"permittivity": 0.03, "inverse_capacitance_m2_per_F": 0.06}, "static_permittivity": 11.1, "inverse_interface_capacitance_m2_per_F": -0.5, "added_oxide_thickness_A": -0.2}, "with_frozen_ions": {"method": "r²SCAN+rVV10, on 3×3 k-points with 0.15 eV of Gaussian smearing. A charged sheet over the film draws in 3×10¹² electrons per cm², and the values come from a straight line through the potential's change in the film. The ions are frozen.", "program": "Our DFT code (PAW, 500 eV)", "known_error": "The permittivity was 5% too high on average, against 36 measured crystals. This inverse capacitance wasn't compared with measurements. A k-mesh twice as fine moved it by up to 0.3 m²/F on ten electrodes. VASP repeated it within 0.5 on five of the six stacks that had a value in both codes.", "errors_from_the_lines_bend_and_any_leak_alone": {"permittivity": 0.002, "inverse_capacitance_m2_per_F": 0.03}, "electronic_permittivity": 4.26, "inverse_interface_capacitance_m2_per_F": -1.5, "added_oxide_thickness_A": -0.5}, "bulk_crystal": {"method": "The dielectric response of the film's bulk crystal in r²SCAN+rVV10, along the film's normal, at 0 K and in a fixed cell", "program": "our DFT code", "known_error": "Against measurements, the electronic value was 5% too high on average (41 crystals). The static one was a median of 5% off (43), but up to 60% too high where a mode is soft, and over three times too high in rutile.", "pressure_at_this_lattice_GPa": 0.1, "static_permittivity": 11.1, "electronic_permittivity": 4.27}, "structure": {"about": "As relaxed above. The first 120 atoms are the film's.", "cell_in_the_plane_A": [[8.287, 0.0], [0.0, 8.287]], "symbols": "Br La O O La Br Br La O O La Br Br La O O La Br Br La O O La Br Br La O O La Br Br La O O La Br Br La O O La Br Br La O O La Br Br La O O La Br Br La O O La Br Br La O O La Br Br La O O La Br Br La O O La Br Br La O O La Br Br La O O La Br Br La O O La Br Br La O O La Br Br La O O La Br Br La O O La Br Br La O O La Br Pt Pt Pt Pt Pt Pt Pt Pt Pt Pt Pt Pt Pt Pt Pt Pt Pt Pt Pt Pt Pt Pt Pt Pt Pt Pt Pt Pt Pt Pt Pt Pt Pt Pt Pt Pt Pt Pt Pt Pt Pt Pt Pt Pt Pt", "positions_A": "2.07 0.00 51.39; 0.00 2.07 49.81; 0.00 0.00 48.62; 2.07 2.07 48.62; 2.07 0.00 47.42; 0.00 2.07 45.93; 2.07 0.00 43.88; 0.00 2.07 42.39; 0.00 0.00 41.20; 2.07 2.07 41.20; 2.07 0.00 40.00; 0.00 2.07 38.51; 2.07 0.00 36.46; 0.00 2.07 34.97; 0.00 0.00 33.77; 2.07 2.07 33.77; 2.07 0.00 32.58; 0.00 2.07 31.08; 2.07 0.00 29.04; 0.00 2.07 27.55; 0.00 0.00 26.35; 2.07 2.07 26.35; 2.07 0.00 25.15; 0.00 2.08 23.66; 2.07 0.00 21.63; 8.28 2.08 20.13; -0.01 8.29 18.97; 2.07 2.08 18.97; 2.07 8.29 17.78; 0.07 2.00 16.33; 2.07 4.14 51.39; 0.00 6.22 49.81; 0.00 4.14 48.62; 2.07 6.22 48.62; 2.07 4.14 47.42; 0.00 6.22 45.93; 2.07 4.14 43.88; 0.00 6.22 42.39; 0.00 4.14 41.20; 2.07 6.22 41.20; 2.07 4.14 40.00; 0.00 6.22 38.51; 2.07 4.14 36.46; 0.00 6.22 34.97; 0.00 4.14 33.77; 2.07 6.22 33.77; 2.07 4.14 32.58; 0.00 6.22 31.08; 2.07 4.14 29.04; 0.00 6.22 27.55; 0.00 4.14 26.35; 2.07 6.22 26.35; 2.07 4.14 25.15; 0.00 6.21 23.66; 2.07 4.14 21.62; -0.01 6.21 20.13; 8.27 4.14 18.89; 2.07 6.20 18.97; 2.07 4.14 17.73; 0.07 6.28 16.33; 6.21 0.00 51.39; 4.14 2.07 49.81; 4.14 0.00 48.62; 6.21 2.07 48.62; 6.21 0.00 47.42; 4.14 2.07 45.93; 6.21 0.00 43.88; 4.14 2.07 42.39; 4.14 0.00 41.20; 6.21 2.07 41.20; 6.21 0.00 40.00; 4.14 2.07 38.51; 6.21 0.00 36.46; 4.14 2.07 34.97; 4.14 0.00 33.77; 6.21 2.07 33.77; 6.21 0.00 32.58; 4.14 2.07 31.08; 6.21 0.00 29.04; 4.14 2.07 27.55; 4.14 0.00 26.35; 6.21 2.07 26.35; 6.21 0.00 25.15; 4.15 2.08 23.66; 6.21 0.00 21.62; 4.15 2.08 20.13; 4.16 8.29 18.97; 6.21 2.08 18.89; 6.21 8.29 17.73; 4.08 2.00 16.33; 6.21 4.14 51.39; 4.14 6.22 49.81; 4.14 4.14 48.62; 6.21 6.22 48.62; 6.21 4.14 47.42; 4.14 6.22 45.93; 6.21 4.14 43.88; 4.14 6.22 42.39; 4.14 4.14 41.20; 6.21 6.22 41.20; 6.21 4.14 40.00; 4.14 6.22 38.51; 6.21 4.14 36.46; 4.14 6.22 34.97; 4.14 4.14 33.77; 6.21 6.22 33.77; 6.21 4.14 32.58; 4.14 6.22 31.08; 6.21 4.14 29.04; 4.14 6.22 27.55; 4.14 4.14 26.35; 6.21 6.22 26.35; 6.21 4.14 25.16; 4.15 6.21 23.66; 6.21 4.14 21.61; 4.15 6.21 20.13; 4.15 4.14 18.89; 6.21 6.20 18.89; 6.21 4.14 17.66; 4.08 6.28 16.33; 0.69 4.14 6.00; 2.07 2.76 7.94; 0.69 4.14 9.90; 2.07 2.74 11.86; 0.70 4.14 13.77; 3.45 4.14 6.00; 4.83 2.76 7.94; 3.45 4.14 9.90; 4.83 2.76 11.86; 3.45 4.14 13.77; 6.21 4.14 6.00; 7.60 2.76 7.94; 6.21 4.14 9.88; 7.59 2.76 11.86; 6.21 4.14 13.85; 0.69 1.38 6.00; 2.07 0.00 7.94; 0.70 1.37 9.91; 2.07 0.00 11.96; 0.68 1.39 13.91; 3.45 1.38 6.00; 4.83 0.00 7.94; 3.44 1.37 9.91; 4.81 0.00 11.86; 3.46 1.39 13.91; 6.21 1.38 6.00; 7.60 0.00 7.94; 6.21 1.38 9.90; 7.62 0.00 11.86; 6.21 1.37 13.77; 0.69 6.91 6.00; 2.07 5.53 7.94; 0.70 6.92 9.91; 2.07 5.55 11.86; 0.68 6.90 13.91; 3.45 6.91 6.00; 4.83 5.53 7.94; 3.44 6.92 9.91; 4.83 5.52 11.86; 3.46 6.90 13.91; 6.21 6.91 6.00; 7.60 5.53 7.94; 6.21 6.91 9.90; 7.59 5.52 11.86; 6.21 6.91 13.77"}, "run_times": ["structure search with the learned potential PET-MAD and D3 (165 atoms): 256 s on 16 vCPUs (AMD EPYC).", "r²SCAN+rVV10 relaxation of the stack in our DFT code (165 atoms): 513 s on 16 vCPUs (AMD EPYC).", "r²SCAN+rVV10 gating of the stack with frozen ions in our DFT code (165 atoms): 641 s on 16 vCPUs (AMD EPYC).", "r²SCAN+rVV10 gating of the stack with relaxed ions in our DFT code (165 atoms): 1,600 s on 32 vCPUs (AMD EPYC).", "r²SCAN+rVV10 dielectric response of the bulk crystal in our DFT code (6 atoms): 66 s on 16 vCPUs (Intel Xeon)."]}